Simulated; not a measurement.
{"formula": "Ba2Mg3In5", "space_group": "P-4m2", "property": "relaxed structure and formation energy", "method": {"name": "r²SCAN", "program": "dft", "known_error": "On alloys and other crystals with few anions or none in our tests, it missed measured formation enthalpies by 0.05 eV per atom and volumes by 1.5% on average. Its competing phases and elements may have used any of our builds. Put on one zero, their energies agreed within 0.13 meV per atom in nine of ten, but about one magnetic run in fifty ended in another state."}, "notes": ["A learned potential took the relaxation's first steps, and DFT finished it. No distortion of lower symmetry was looked for, except any that an order of spins or orbitals brings, so the crystal may be unstable against one.", "The hull is built from a list of measured and predicted phases of these elements, in the same method. Most of those were relaxed by a learned potential and then loosely by DFT, which in a few left the potential's cell as it was.", "The states at the Fermi level are averaged over about 0.1 eV.", "A label such as Mg1 counts that element's sites, in the structure's order.", "The formation energy is relative to bcc Ba, hcp Mg and tetragonal In."], "caution": "Some of these results are doubtful; see the notes after them.", "structure": {"cell": {"a": 4.857, "c": 12.601}, "sites": [["Ba", "2g", 0, 0.5, 0.2516], ["Mg", "1a", 0, 0, 0], ["Mg", "1b", 0.5, 0.5, 0], ["Mg", "1c", 0.5, 0.5, 0.5], ["In", "1d", 0, 0, 0.5], ["In", "2g", 0, 0.5, 0.6378], ["In", "2g", 0, 0.5, 0.8667]], "relaxed_in": "r²SCAN", "before_relaxation": {"source": "a calculated one, made by putting other elements into a structure from the Materials Project or the Crystallography Open Database and relaxing it with the learned potential PET-OMat", "space_group": "P-4m2", "cell": {"a": 4.853, "c": 12.839}, "sites": [["Ba", "2g", 0, 0.5, 0.2533], ["Mg", "1a", 0, 0, 0], ["Mg", "1b", 0.5, 0.5, 0], ["Mg", "1c", 0.5, 0.5, 0.5], ["In", "1d", 0, 0, 0.5], ["In", "2g", 0, 0.5, 0.6374], ["In", "2g", 0, 0.5, 0.8662]]}}, "values": {"formation_energy_eV_per_atom": -0.463, "energy_above_hull_meV_per_atom": 0, "cohesive_energy_eV_per_atom": 2.58, "band_gap_eV": 0.0, "states_at_fermi_level_per_eV_per_atom": 0.39, "unenhanced_sommerfeld_coefficient_mJ_per_K2_per_mol_of_atoms": 0.93, "density_g_per_cm3": 5.15, "volume_Å3_per_atom": 29.73, "magnetic_order": "none", "dimensions_of_bonding": 3, "is_polar": false, "nearest_neighbours_Å": {"In–In": 2.88, "Mg–In": 2.95, "Ba–In": 3.71}, "neighbours": {"Ba": "10 In (4 at 3.71, 4 at 3.74 and 2 at 3.96 Å) and 6 Mg (2 at 3.96 and 4 at 3.99 Å)", "Mg1 and Mg2": "4 In at 2.95 Å, 4 Mg at 3.43 Å and 4 Ba at 3.99 Å [distorted cuboctahedron]", "Mg3": "8 In (4 at 2.99 and 4 at 3.43 Å) and 4 Ba at 3.96 Å [distorted cuboctahedron]", "In1": "4 In at 2.99 Å, 4 Mg at 3.43 Å and 4 Ba at 3.96 Å [distorted cuboctahedron]", "In2": "3 In (1 at 2.88 and 2 at 2.99 Å), 2 Mg at 2.99 Å and 4 Ba at 3.71 Å", "In3": "1 In at 2.88 Å, 4 Mg at 2.95 Å and 4 Ba at 3.74 Å"}, "lowest_mixture_of_other_formulas": [{"formula": "BaMg2In2", "space_group": "I4/mmm", "share_of_atoms": 0.5, "formation_energy_eV_per_atom": -0.421, "structure_is_from": "the Materials Project"}, {"formula": "BaMgIn3", "space_group": "I-4m2", "share_of_atoms": 0.5, "formation_energy_eV_per_atom": -0.5, "structure_is_from": "the Materials Project"}], "energy_above_that_mixture_meV_per_atom": -3}, "notes_on_the_results": {"notes": ["Learned potentials relaxed some other structures of this formula and put them higher, and DFT didn't calculate them, so one may still be lower. The nearest is in space group Ibam, and is estimated to lie about 30 meV per atom higher.", "The relaxed crystal is itself among the listed phases, one built by analogy with a form of Sr₂Mg₃In₅.", "No lower state came from starting with parallel or opposed spins."]}, "run_times": {"relaxation_and_ground_state": ["The learned potential PET-MAD, first guess at the structure, which DFT may not use (10 atoms): 17 s on 4 vCPUs (Intel Xeon).", "r²SCAN single point, 11 runs: from 13 s (10 atoms, 100 k-points, light settings) to 87 s (20 atoms, 75 k-points, spin-polarised, light settings) on 4 vCPUs, summing to 5.3 min.", "r²SCAN relaxation (10 atoms, 128 k-points, 5 steps): 24 s on 4 vCPUs (Intel Xeon 6975P-C).", "r²SCAN single point with band energies (10 atoms, 144 k-points, bands at 106 k-points): 41 s on 4 vCPUs (Intel Xeon Platinum 8488C).", "Together these used 27 vCPU-minutes."]}}